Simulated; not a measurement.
{"formula": "Hg2TaV2S6", "space_group": "P-1", "property": "plasma frequency and Fermi velocity", "method": {"name": "r²SCAN+rVV10", "program": "The DFT code and BoltzTraP2 26.3.1", "known_error": "In our tests on 28 metals, its plasma frequencies missed the measured ones by 13% in the median and were mostly too high, most of all in the magnets Fe and FeSn, at 1.7 and 2.6 times the measured."}, "notes": ["BoltzTraP2 interpolated the bands from 3301 irreducible k-points. The sums over the Fermi surface are at 300 K, without spin–orbit coupling. The plasma frequency is Drude's, unscreened. All electrons are taken to have one mean free path λ, which isn't calculated. Correlations that make electrons heavier are left out.", "These are the figures of the magnetic order that is given, and can change much with that order.", "The remaining notes are on the crystal's structure and ground state.", "Without a U, r²SCAN+rVV10 can turn an insulating sulfide or selenide with moments into a metal, as r²SCAN did GaV₄S₈ in our tests, though most such metals had no gap in HSE06 either.", "r²SCAN+rVV10 can give a metal moments that are too large, or that the real one lacks, and can choose the wrong order."], "caution": "Some of these results are doubtful; see the notes after them.", "values": {"plasma_frequency_eV": 2.14, "rms_fermi_velocity_1e5_m_per_s": 3.44, "resistivity_times_mean_free_path_1e-16_ohm_m2": 56.2, "lowest_plasma_frequency_eV": 0.71, "highest_plasma_frequency_eV": 3.5, "resistivity_times_mean_free_path_along_best_axis_1e-16_ohm_m2": 27.1, "resistivity_times_mean_free_path_along_worst_axis_1e-16_ohm_m2": 235, "spin_polarisation_of_current_percent": -35}, "structure": {"cell": {"a": 5.753, "b": 5.816, "c": 8.891, "alpha": 101.33, "beta": 93.23, "gamma": 119.25}, "sites": [["Hg", "2i", 0.2533, 0.0053, 0.5038], ["Ta", "1a", 0, 0, 0], ["V", "2i", 0.3514, 0.6559, 0.0006], ["S", "2i", 0.0511, 0.7311, 0.1606], ["S", "2i", 0.2899, 0.9239, 0.8357], ["S", "2i", 0.3899, 0.4154, 0.176]], "relaxed_in": "r²SCAN+rVV10", "starting_structure": "a calculated one from the Alexandria database"}, "ground_state": {"method": "r²SCAN+rVV10", "program": "dft", "energy_above_hull_meV_per_atom": 74, "magnetic_order": "ferromagnetic", "kind_of_order_is_decided_in_this_method": false}, "notes_on_the_results": {"notes": ["The plasma frequency is 3.50 eV along a, 0.98 at 6° from the normal to the ac plane and 0.71 at 6° from c, with a root mean square of 2.14.", "The resistivity times λ is 27.1 × 10⁻¹⁶ Ω m² at 4° from a, 81.7 at 12° from the normal to the ac plane and 235 at 4° from the normal to the ab plane, with a harmonic mean of 56.2.", "The mean plasma frequency is 1.22 eV for the majority spin and 1.75 eV for the minority spin, which add in squares. In these sums the two spins have 0.31 and 0.03 states per eV and atom, with root-mean-square velocities of 2.05 and 9.64 × 10⁵ m/s. With one relaxation time, the current's spin polarisation is 35%, in favour of the minority spin.", "Its free electrons move almost only along one direction. Such a metal often opens a gap by a Peierls distortion, which needs a larger cell or less symmetry than the relaxation allows.", "The remaining notes are on the crystal's structure and ground state.", "The crystal's relaxation began in space group C2/m with 11 atoms in the primitive cell, and didn't keep that symmetry.", "The magnetic order is undecided, since the lowest states are too close to rank with confidence."]}, "run_times": {"this_property": ["r²SCAN+rVV10 single point with band energies, 12 runs (11 atoms, 405 k-points, spin-polarised): from 53 s (bands at 162 k-points) to 1.8 min (bands at 661 k-points) on 16 vCPUs (Intel Xeon), summing to 15 min.", "BoltzTraP2, band interpolation and Boltzmann transport, 3 runs (11 atoms): from 5 s (10 bands, 162 irreducible k-points) to 9 s (11 bands, 1,154 irreducible k-points) on 4 vCPUs (AMD EPYC), summing to 21 s.", "BoltzTraP2, band interpolation and Boltzmann transport (11 atoms, 11 bands, 3,301 irreducible k-points): 24 s on 32 vCPUs (Intel Xeon).", "Together these used 4.2 vCPU-hours."]}}